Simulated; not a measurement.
{"formula": "Ba2(O2)F6", "space_group": "P-1", "property": "orbital make-up of the electronic states", "method": {"name": "r²SCAN, with Löwdin's projections of the states", "program": "our DFT code", "known_error": "In our tests on 61 crystals, our DFT code and VASP agreed within 0.05 eV on a centre and 1 point on a share nine times in ten, but another choice of orbitals often changes a share by 10 to 60% of itself, and typically moves a centre by 0.1 eV, or by 0.3 for an early metal's d and 0.7 for a metal's p."}, "notes": ["Our DFT code projects the states on free atoms' orbitals, made orthogonal by Löwdin's method, and our own script averages over energy, so counts and shares are approximate.", "A shell's centre is the mean energy of the middle 80% of its filled states, over all its element's atoms, and its marks are the means around their 10% and 90% points. Its count includes its share of the bonds, so a formally empty shell has one too.", "What a shell has below the lowest energy that is counted, as in the 2s bands of N, O and F, is left out, so its count can be short.", "Energies are from the valence-band top, and states are counted down to −12 eV, or −17 for Ba 5p. A shell may have gaps between its marks, so its centre is a mean and needn't be a level. Weight in a distant band can pull a mark far out, and the centre too.", "The shares of the highest filled and the lowest empty state are means over any states that are degenerate with them. Those within 0.3 eV can differ, since a flatter band nearby can outweigh that state.", "The rest of the states lies in shells that aren't named, such as most elements' outer s, or in no orbital, as between the atoms. Most metals' empty p shells aren't projected on, so their neighbours' counts and shares take in part of that weight.", "The empty d shell of Ba is projected on for the shares, and not for the counts.", "The d shell of Ba is wide enough to take in part of the neighbours' states, so its weight in the filled states can be too high.", "These states are calculated without spin–orbit coupling, which would split Ba 5p.", "The remaining notes are on the crystal's structure and ground state.", "Where the moments lie on non-metals, the gap in r²SCAN can be far narrower than a hybrid functional's.", "r²SCAN can choose the wrong magnetic order, or give one to a crystal that really has none."], "structure": {"cell": {"a": 4.629, "b": 5.066, "c": 8.08, "alpha": 72.51, "beta": 73.48, "gamma": 89.37}, "sites": [["Ba", "2i", 0.1741, 0.1384, 0.1512], ["O", "2i", 0.4969, 0.5117, 0.5693], ["F", "2i", 0.0119, 0.1971, 0.489], ["F", "2i", 0.2345, 0.6777, 0.0337], ["F", "2i", 0.3559, 0.1521, 0.7829]], "relaxed_in": "r²SCAN", "starting_structure": "a calculated one from the Alexandria database"}, "values": {"filled_shells": {"Ba 5p": {"electrons_per_atom": 5.9, "centre_eV": -8.65, "lower_mark_eV": -9.0, "upper_mark_eV": -7.5}, "O 2p": {"electrons_per_atom": 3.5, "centre_eV": -6.4, "lower_mark_eV": -8.5, "upper_mark_eV": -0.6}, "F 2p": {"electrons_per_atom": 5.6, "centre_eV": -1.28, "lower_mark_eV": -2.7, "upper_mark_eV": -0.4}}, "shares_within_0.3_eV_of_the_valence_band_top_percent": {"F 2p": 83, "O 2p": 14, "Ba 5d": 1, "the rest": 2}, "shares_within_0.3_eV_of_the_conduction_band_bottom_percent": {"F 2p": 56, "O 2p": 41, "Ba 5d": 1, "the rest": 2}, "shares_of_the_highest_filled_state_percent": {"F 2p": 96, "O 2p": 1, "Ba 5d": 1, "the rest": 2}, "shares_of_the_lowest_empty_state_percent": {"O 2p": 49, "F 2p": 48, "Ba 5d": 1, "the rest": 2}}, "ground_state": {"method": "r²SCAN", "program": "our DFT code", "energy_above_hull_meV_per_atom": 71, "magnetic_order": "antiferromagnetic"}, "notes_on_the_results": {"notes": ["The highest energy at which Ba 5p holds most of the states is −8.30 eV, and the next band begins 0.20 eV above that.", "The remaining notes are on the crystal's structure and ground state.", "The crystal's relaxation began in space group C2/m with 10 atoms in the primitive cell, and didn't keep that symmetry."]}, "run_times": {"this_property": ["Our DFT code, r²SCAN single point with density of states, 2 runs (20 atoms, 4×4×4 k-mesh, 576-point k-mesh for the density of states, spin-polarised): 66 to 67 s each on 16 vCPUs (AMD EPYC).", "Of these, the runs added for the analysis of the shells (methods run: r²SCAN) used 18 vCPU-minutes.", "Of these, the runs added for the analysis of the band edges (methods run: r²SCAN) used 18 vCPU-minutes.", "A calculation may also rest on runs that weren't added for it."]}}